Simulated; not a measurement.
{"formula": "YMg3Co", "space_group": "P2_1/m", "property": "magnetic moments under pressure", "method": {"name": "r²SCAN, from cells of slightly less and more volume with the shape and atoms relaxed, at 0 K", "program": "dft", "known_error": "In our tests of r²SCAN on three strongly magnetic metals, the net moment's fall with pressure was within 12% of the measured one in two of them, but three times too small in YFe₂, and in 29 crystals whose d ln m/d ln V was 1 or more, another meta-GGA found no magnetic order in half, and typically differed by a factor of two in the rest."}, "notes": ["The remaining notes are on the crystal's structure and ground state.", "r²SCAN puts the magnetic metals Cr, Fe and Co too low in energy beside many of their compounds, so one that has been made can seem unstable, most of all where that element is among its competing phases.", "r²SCAN can give a metal moments that are too large, or that the real one lacks, and can choose the wrong order."], "structure": {"cell": {"a": 5.232, "b": 5.844, "c": 7.256, "beta": 105.1}, "sites": [["Y", "2e", 0.1126, 0.25, 0.4104], ["Mg", "2e", 1.0051, 0.25, 0.8931], ["Mg", "4f", 0.4778, 0.5028, 0.7889], ["Co", "2e", 0.6663, 0.25, 0.5399]], "relaxed_in": "r²SCAN", "starting_structure": "a calculated one from the Alexandria database"}, "values": {"log_moment_slope_with_log_volume": 2.37, "hydrostatic_bulk_modulus_GPa": 44.3}, "ground_state": {"method": "r²SCAN", "program": "dft", "energy_above_hull_meV_per_atom": 111, "magnetic_order": "antiferromagnetic"}, "notes_on_the_results": {"notes": ["With 2% less and more volume (steps of 0.02 in ln V), and the shape and atoms relaxed, in the same magnetic order, the pressure changes by +0.91 and −0.86 GPa, which is a bulk modulus of 44.3 GPa. Each 1% of volume changes a by 0.41%, b by 0.33% and c by 0.37%, and the angles too.", "The integral of the spin density's size, which is 0.39 μB per atom, changes by −5.10% when squeezed and by +4.37% when stretched, so d ln m/d ln V is 2.37."]}, "run_times": {"this_property": ["r²SCAN relaxation in a fixed cell, 9 runs (20 atoms, 240 k-points, spin-polarised): from 61 s (2 steps) to 3.1 min (3 steps) on 16 vCPUs, summing to 16 min."]}}